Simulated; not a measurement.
{"formula": "Zr2Ir3In2", "space_group": "R-3m", "property": "relaxed structure and formation energy", "method": {"name": "r²SCAN", "program": "our DFT code", "known_error": "On alloys and other crystals with few anions or none in our tests, it missed measured formation enthalpies by 0.05 eV per atom and volumes by 1.5% on average. Its competing phases and elements may have used one too. Put on one zero, their energies agreed within 0.13 meV per atom in nine of ten, but about one magnetic run in fifty ended in another state."}, "notes": ["A learned potential took the relaxation's first steps, and DFT finished it. No distortion of lower symmetry was looked for, except any that an order of spins or orbitals brings, so the crystal may be unstable against one.", "The values with spin–orbit coupling rest on a further run, with no atom moved. All the others leave it out. In our tests on six compounds, our DFT code and VASP differed by 0.01 eV per atom on average in the coupling's effect on the formation energy.", "The hull is built from a list of measured and predicted phases of these elements, in the same method. Most of those were relaxed by a learned potential and then loosely by DFT, which in a few left the potential's cell as it was.", "In our tests the cohesive energies of 22 transition metals missed by 0.4 eV per atom on average, and a compound carries its elements' errors in proportion.", "The states at the Fermi level are averaged over about 0.1 eV.", "A label such as Ir1 counts that element's sites, in the structure's order.", "The formation energy is relative to ω-Zr (lower in r²SCAN than its usual form), fcc Ir and tetragonal In.", "Our list of phases has no other structure of this formula, so none was compared."], "values": {"formation_energy_eV_per_atom": -0.73, "energy_above_hull_meV_per_atom": 0, "cohesive_energy_eV_per_atom": 6.09, "band_gap_eV": 0.0, "states_at_fermi_level_per_eV_per_atom": 0.27, "unenhanced_sommerfeld_coefficient_mJ_per_K2_per_mol_of_atoms": 0.64, "density_g_per_cm3": 12.28, "volume_Å3_per_atom": 19.09, "magnetic_order": "none", "formation_energy_with_spin_orbit_eV_per_atom": -0.717, "band_gap_with_spin_orbit_eV": 0.0, "states_at_fermi_level_with_spin_orbit_per_eV_per_atom": 0.28, "dimensions_of_bonding": 3, "is_polar": false, "nearest_neighbours_Å": {"Zr–Ir": 2.73, "Ir–In": 2.77}, "neighbours": {"Zr": "7 Ir (4 at 2.73 and 3 at 2.87 Å), 3 In at 3.19 Å and 3 Zr at 3.41 Å", "Ir1": "2 In at 2.83 Å, 6 Zr at 2.87 Å and 6 Ir at 3.14 Å", "Ir2": "4 Zr at 2.73 Å, 4 In (1 at 2.77 and 3 at 2.91 Å) and 3 Ir at 3.14 Å", "In": "5 Ir (1 at 2.77, 1 at 2.83 and 3 at 2.91 Å), 3 In at 3.11 Å and 3 Zr at 3.19 Å"}, "lowest_mixture_of_other_formulas": [{"formula": "Ir2ZrIn", "space_group": "I4/mmm", "share_of_atoms": 0.714, "formation_energy_eV_per_atom": -0.729, "structure_is_from": "OQMD"}, {"formula": "Zr3Ir2In3", "space_group": "P-62m", "share_of_atoms": 0.286, "formation_energy_eV_per_atom": -0.732, "structure_is_from": "OQMD"}], "energy_above_that_mixture_meV_per_atom": 0}, "structure": {"cell": {"a": 4.611, "c": 21.779}, "sites": [["Zr", "6c", 0, 0, 0.3823], ["Ir", "3a", 0, 0, 0], ["Ir", "6c", 0, 0, 0.2571], ["In", "6c", 0, 0, 0.1299]], "relaxed_in": "r²SCAN", "before_relaxation": {"source": "a calculated one from the Alexandria database", "space_group": "R-3m", "cell": {"a": 4.641, "c": 21.96}, "sites": [["Zr", "6c", 0, 0, 0.3821], ["Ir", "3a", 0, 0, 0], ["Ir", "6c", 0, 0, 0.2572], ["In", "6c", 0, 0, 0.1299]]}}, "notes_on_the_results": {"notes": ["The relaxed crystal is itself among the listed phases, one from Alexandria.", "No lower state came from starting with parallel or opposed spins."]}, "run_times": {"relaxation_and_ground_state": ["The learned potential PET-MAD, first guess at the structure, which DFT may not use (7 atoms): 10 s on 4 vCPUs (AMD EPYC).", "Our DFT code, r²SCAN single point, 7 runs: from 8 s (7 atoms, 256 k-points, light settings) to 22 s (14 atoms, 128 k-points, spin-polarised, light settings) on 4 vCPUs (AMD EPYC), summing to 95 s.", "Our DFT code, r²SCAN single point, 2 runs (14 atoms, 128 k-points, spin-polarised, light settings): 12 to 13 s each on 16 vCPUs (AMD EPYC).", "Our DFT code, r²SCAN relaxation (7 atoms, 256 k-points, 5 steps): 16 s on 4 vCPUs (AMD EPYC).", "Our DFT code, r²SCAN single point with band energies (7 atoms, 392 k-points, bands at 168 k-points): 22 s on 4 vCPUs (AMD EPYC).", "Our DFT code, r²SCAN single point with density of states (7 atoms, 196 k-points, 1,568-point k-mesh for the density of states): 15 s on 4 vCPUs (AMD EPYC).", "Our DFT code, r²SCAN+SOC single point with density of states (7 atoms, 196 k-points, 1,568-point k-mesh for the density of states): 18 s on 16 vCPUs (AMD EPYC).", "Together these used 22 vCPU-minutes."]}}